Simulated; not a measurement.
{"material": "amorphous Sb₃₉Se₂₈S₁₉Te₁₄", "nominal_atomic_percent": {"S": 19.0, "Sb": 39.0, "Se": 28.0, "Te": 14.0}, "how_its_cells_were_made": "A learned potential (a NEP) cooled 6 melts of about 100 atoms (starting temperature 1200 K) at 0.7 to 2.1 K/ps, under 0.3 GPa, and another, PET-MAD, annealed them. VASP, in r²SCAN+rVV10 without spin, then relaxed each glass's atoms and volume at 0 K. The melts were cooled under a load, which was chosen to bring six trial glasses near their measured densities. So fast a quench leaves more disorder than a real glass has, and the composition may really crystallise or unmix.", "cell": "Number 4 of 6. One cell's values scatter about the glass's.", "atoms_in_the_cell": {"S": 19, "Sb": 40, "Se": 28, "Te": 14}, "structure": {"method": "A learned potential's quench, last relaxed in r²SCAN+rVV10 by our DFT code.", "cubic_cell_side_angstrom": 14.52, "positions_angstrom": {"S": [[11.24, 10.46, 2.08], [8.53, 8.47, 0.44], [2.75, 13.51, 8.43], [10.67, 7.26, 3.65], [1.47, 6.2, 0.33], [10.96, 14.35, 5.01], [2.95, 2.28, 9.77], [7.89, 4.35, 11.86], [11.9, 11.95, 7.54], [1.99, 8.53, 2.99], [5.51, 9.15, 3.33], [3.42, 2.65, 2.9], [5.8, 11.11, 14.46], [0.35, 7.01, 11.47], [5.13, 2.24, 12.44], [7.8, 1.06, 5.82], [8.02, 7.05, 5.6], [7.69, 9.13, 8.77], [9.23, 11.92, 10.33]], "Sb": [[3.73, 8.01, 4.69], [1.59, 1.3, 7.95], [10.73, 10.15, 9.48], [14.33, 12.15, 8.13], [2.22, 7.57, 12.99], [5.12, 1.35, 4.19], [2.81, 13.82, 11.11], [4.81, 11.9, 4.8], [12.88, 8.18, 3.01], [0.39, 8.48, 9.45], [2.46, 4.04, 14.1], [6.94, 2.88, 13.96], [9.17, 1.97, 3.98], [13.77, 13.02, 13.99], [7.78, 7.09, 10.16], [12.42, 1.35, 6.72], [7.85, 4.89, 6.93], [9.49, 3.01, 10.32], [10.03, 6.07, 13.77], [7.6, 5.76, 2.39], [5.86, 8.48, 7.27], [11.29, 1.77, 13.77], [13.44, 5.96, 7.11], [7.15, 13.05, 0.43], [5.14, 14.12, 8.13], [8.0, 9.81, 13.02], [4.07, 9.71, 1.38], [5.08, 10.44, 10.56], [1.23, 10.83, 3.82], [10.29, 7.97, 5.99], [11.18, 13.31, 11.17], [8.97, 9.83, 2.84], [1.1, 0.82, 2.4], [1.74, 4.55, 10.3], [2.79, 4.22, 4.71], [12.27, 11.72, 5.07], [9.31, 13.81, 6.75], [5.78, 3.66, 10.54], [11.69, 9.56, 14.25], [13.03, 3.55, 3.08]], "Se": [[0.02, 2.05, 4.58], [9.5, 10.42, 5.5], [3.85, 8.85, 8.96], [0.22, 2.8, 0.96], [9.63, 5.68, 8.74], [7.14, 3.73, 3.96], [5.7, 5.99, 8.05], [10.52, 0.8, 8.51], [14.18, 14.49, 9.31], [5.9, 8.48, 12.21], [3.71, 5.59, 11.99], [9.81, 8.27, 11.47], [12.57, 7.46, 9.13], [4.38, 5.82, 3.44], [3.48, 14.12, 5.18], [1.31, 6.87, 7.5], [14.51, 13.1, 5.65], [11.17, 12.63, 13.75], [12.83, 10.93, 10.78], [7.26, 2.24, 8.98], [12.27, 7.02, 0.19], [5.39, 13.81, 10.74], [13.45, 9.28, 5.41], [0.7, 3.39, 12.32], [2.78, 10.65, 5.93], [6.11, 11.9, 7.24], [13.14, 0.82, 12.34], [3.14, 11.96, 2.25]], "Te": [[5.16, 0.57, 0.99], [4.45, 2.85, 6.53], [9.71, 4.2, 1.35], [14.39, 10.1, 0.14], [5.85, 5.35, 0.2], [13.71, 3.5, 8.6], [7.96, 12.62, 3.06], [11.66, 4.19, 12.31], [9.06, 0.75, 12.16], [10.95, 3.59, 5.56], [2.59, 11.04, 11.74], [2.82, 0.06, 14.13], [14.4, 5.83, 3.84], [13.17, 13.89, 2.06]]}}, "density": {"method": "The volume that VASP's r²SCAN+rVV10 gave after the learned potential's quench.", "known_error": "It was about 4% under the measured density in 32 chalcogenide glasses and films.", "g_per_cm3": 5.14}, "thermal_conductivity": {"method": "Calculated by the harmonic theory of Allen and Feldman, in r²SCAN+rVV10 without spin, by our plane-wave PAW DFT code. That relaxed the cell's atoms again at its volume, to 0.003 eV/Å, and found its force constants by perturbation theory, at 300 eV and Γ. They were interpolated to 4×4×4 wavevectors, with the long-ranged forces of the Born charges. A mode's diffusivity sums its couplings to the others by the heat flux, and we gave that sum's delta function a Gaussian's standard deviation of 0.35 meV, which is four spacings of the lower half of the modes. The modes have Bose–Einstein statistics, and the structure is frozen at every temperature. Anharmonicity, the long free paths of sound waves, any electrons' heat and a film's interfaces are left out.", "known_error": "It usually reads low, and it failed its check on changes. For about 35 chalcogenide glasses and films at room temperature, it gave a median of about 0.75 of the measured value, and 0.6 to 1.15 for eight in ten. Most bulk selenides read about 0.7, as did Ge₂Sb₂Te₅, the best-measured film, while one laboratory's films and two Te-rich glasses mostly read high. It followed the changes among bulk Ge–Ga–Se glasses, but among like tellurides it did worse than assuming none. Other temperatures are unchecked, and many such glasses soften or crystallise below 600 K.", "at_300_k_w_per_m_k": 0.178, "along_x_y_and_z_at_300_k_w_per_m_k": [0.15, 0.202, 0.182], "by_temperature_w_per_m_k": {"100 K": 0.16, "150 K": 0.17, "200 K": 0.174, "250 K": 0.177, "300 K": 0.178, "400 K": 0.179, "500 K": 0.18, "600 K": 0.18}, "notes_on_the_results": {"cautions": ["It had an imaginary mode of 3.8 cm⁻¹ at Γ, and was pushed along that and relaxed again."]}}, "notes_on_the_results": {"remarks": ["3 of the 6 melts showed Bragg peaks at first, and ended amorphous only when cooled again, faster."]}, "run_times": ["r²SCAN+rVV10 relaxation, perturbation theory with a field and Allen–Feldman sums in our DFT code (101 atoms): 2,476 s on 16 vCPUs (AMD EPYC)."]}